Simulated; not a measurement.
{"formula": "Ca3In3SnBi2", "space_group": "P-62m", "property": "Bader charges", "method": {"name": "r²SCAN+rVV10, with Bader's analysis of the density", "program": "our DFT code", "known_error": "In our tests on over 100 crystals, our DFT code's and VASP's mean charges of an element differed by 0.01 e in the median, and by about 0.3 e at most, in perchlorates, where our DFT code's match a calculation with all the electrons."}, "notes": ["A Bader charge is not an oxidation state: in a salt it's usually smaller, and in an alloy it also counts how the atoms share the space.", "Our own script averages the atoms' charges, and gives any maximum of the density on a bond between two like atoms of a non-metal or metalloid to those atoms.", "Electrons between the atoms, as in an electride, count as an atom's unless the density has a maximum there.", "The values leave out spin–orbit coupling."], "values": {"mean_charges_e": {"Ca": 1.39, "In": -0.27, "Sn": -0.72, "Bi": -1.32}, "mean_basin_volumes_Å3": {"Ca": 16.4, "In": 31.7, "Sn": 32.1, "Bi": 45.4}}, "structure": {"cell": {"a": 8.259, "c": 4.524}, "sites": [["Ca", "3f", 0.3976, 0, 0], ["In", "3g", 0.7535, 0, 0.5], ["Sn", "1a", 0, 0, 0], ["Bi", "2d", "1/3", "2/3", 0.5]], "relaxed_in": "r²SCAN+rVV10", "starting_structure": "a calculated one from the Alexandria database"}, "ground_state": {"method": "r²SCAN+rVV10", "program": "our DFT code", "energy_above_hull_meV_per_atom": 101, "magnetic_order": "none"}, "run_times": {"this_property": ["Our DFT code, r²SCAN+rVV10 single point with Bader charges (9 atoms, 396 k-points): 36 s on 4 vCPUs (AMD EPYC)."]}}